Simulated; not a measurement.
{"formula": "In2Te3", "space_group": "Imm2", "property": "dielectric response", "method": {"name": "r²SCAN perturbation theory for the field, and r²SCAN+rVV10 finite displacements for the vibrations, at 0 K", "program": "dft", "known_error": "In our tests against measurements, in r²SCAN, electronic permittivities of main-group and closed-shell compounds were typically 4% too high (65 crystals), and static ones under 20 were 4% off (85, mostly measured at room temperature)."}, "notes": ["In our tests on crystals that have gaps under 1.5 eV and no Pb or Bi, the electronic permittivity was up to 40% off.", "The indices and the reflectance, at normal incidence, hold well below the gap and above the vibrations, and the polarisability is by Clausius and Mossotti's relation. A single permittivity is a mean over directions, and the single index and the reflectance follow from the mean electronic permittivity. The principal indices are listed lowest first, and the birefringence is their spread.", "Tensors have x along a and y in the plane of a and b, and a Born tensor is that of the atom at its site's listed position, with a row for each direction of the field. An element's sites are numbered in the structure's order.", "The listed frequencies are harmonic, at Γ and transverse, with each degenerate set given once. Stability away from Γ wasn't calculated.", "The static permittivity is for a cell that keeps its shape, so it leaves out any part from a piezoelectric strain.", "The values leave out spin–orbit coupling.", "The remaining notes are on the crystal's structure and ground state.", "Without spin–orbit coupling, a narrow gap in r²SCAN+rVV10 of a compound of Sb, Te, Hg or Tl can be too wide as well as too narrow."], "caution": "Some of these results are doubtful; see the notes after them.", "structure": {"cell": {"a": 4.377, "b": 13.178, "c": 6.247}, "sites": [["In", "4d", 0, 0.16, 0], ["Te", "2a", 0, 0, 0.2784], ["Te", "4d", 0, 0.3502, 0.2085]], "relaxed_in": "r²SCAN+rVV10", "starting_structure": "a calculated one from the Materials Project"}, "values": {"static_permittivity": 12.8, "electronic_permittivity": 9.2, "ionic_permittivity": 3.59, "refractive_index": 3.03, "principal_refractive_indices": [3.029, 3.033, 3.039], "birefringence": 0.009, "reflectance_below_the_gap": 0.254, "electronic_polarisability_Å3_per_formula_unit": 31.5, "static_permittivity_tensor": [[15.2, 0, 0], [0, 11.5, 0], [0, 0, 11.7]], "electronic_permittivity_tensor": [[9.18, 0, 0], [0, 9.2, 0], [0, 0, 9.23]], "born_charges_e": [{"site": "In", "mean": 2.78, "tensor": [[2.87, 0, 0], [0, 2.82, -0.68], [0, 0.63, 2.66]]}, {"site": "Te1", "mean": -1.67, "tensor": [[-0.64, 0, 0], [0, -2.6, 0], [0, 0, -1.77]]}, {"site": "Te2", "mean": -1.95, "tensor": [[-2.55, 0, 0], [0, -1.53, -0.9], [0, -0.81, -1.78]]}], "infrared_active_frequencies_cm-1": [27, 64, 73, 101, 131, 138, 161, 162, 183, 186], "permittivity_that_each_adds": [0.86, 0.0, 0.12, 0.0, 0.03, 1.15, 0.34, 0.59, 0.4, 0.1], "other_optical_frequencies_cm-1": [46, 141], "highest_polar_longitudinal_frequency_cm-1": 197}, "measured": ["Measured on In2Te3 (F-43m): static permittivity 16 (298 K).", "Measured on In2Te3 (α, F-43m): static permittivity 16."], "ground_state": {"method": "r²SCAN+rVV10", "program": "dft", "energy_above_hull_meV_per_atom": 9, "magnetic_order": "none"}, "notes_on_the_results": {"notes": ["The least direct gap is only 0.61 eV in r²SCAN, whose gaps are usually too narrow, so the electronic permittivity and the figures that follow from it may be too large. In our tests r²SCAN's ε∞ was 7% above measurement in GaAs, but 29% in Cu₂O, whose band edge has d states.", "Of the 3.59 that the ions add to the mean permittivity, 1.15 comes from the vibration at 138 cm⁻¹ (kinetic energy 51% In and 49% Te), 0.86 from that at 27 cm⁻¹ (88% Te and 12% In) and 0.59 from that at 162 cm⁻¹ (52% Te and 48% In). The polar vibrations' mean frequency, weighted by what each adds and taken over inverse squares, is 51 cm⁻¹.", "The lowest optical vibration's kinetic energy is 88% Te and 12% In, and the highest one's 61% In and 39% Te.", "The remaining notes are on the crystal's structure and ground state.", "The crystal lies 9 meV per atom above another structure of this formula, one from our own calculations in space group Cc."]}, "run_times": {"this_property": ["r²SCAN+rVV10 finite-difference Γ-point phonons with their ground state (5 atoms, 192 k-points): 40 s on 16 vCPUs (AMD EPYC).", "r²SCAN DFPT permittivity and Born charges with their ground state (5 atoms, 192 k-points, further k-points of its own for the field's response): 52 s on 16 vCPUs (AMD EPYC).", "Together these used 25 vCPU-minutes."]}}